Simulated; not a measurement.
{"material": "amorphous Ge₂₉Se₆₅Te₆", "family": "infrared chalcogenide glasses", "design": {"base": "Se", "second": "Te", "second_percent": 6, "third": "Ge", "third_percent": 29, "fourth": null, "fourth_percent": 0}, "nominal_atomic_percent": {"Ge": 29.0, "Se": 65.0, "Te": 6.0}, "method": "One cell of this glass, which learned potentials quenched from the melt and DFT then relaxed. One cell's values scatter about the glass's. The melts were cooled under a load, which was chosen to bring six trial glasses near their measured densities. So fast a quench leaves more disorder than a real glass has, and the composition may really crystallise or unmix. VASP then calculated the cells in r²SCAN+rVV10 at one k-point, without spin. A cell counts as relaxed if no force is over 0.15 eV/Å. A learned potential proposes how the ions follow a strain or a field, and directions in which it slides are pinned. That can leave one cell's modulus a fifth too high. The moduli are Voigt's averages, an upper bound. Neighbours are counted within 0.4 Å of the sum of their covalent radii but not across four-membered rings, and their means are over the atoms. The mean bond length averages each kind of bond's median. The formation energy is from the elements' crystals and molecules, whose runs had their own cutoff and k-meshes, with no correction. The electrons' responses are plain r²SCAN's. The spectrum is of independent electrons on a finer mesh, with the empty bands raised by HSE06's shift. Tauc's line is fitted where α is 100,000 to 400,000 per cm. The index is at 1550 nm, from that spectrum alone. The index leaves out the defects' absorption, below the Tauc gap or under 0.25 eV in r²SCAN. A nearly gapless cell's index can be a fifth from the others'.", "check_against_measurements": {"summary": "Against measurements on chalcogenide films and glasses, this method's mean error, and its root-mean-square error in a change, were: density 3% low and 4% (32 cases, and 1 with no value); Young's modulus 14% low and 20% (32 cases); index 7% high and 11% (18 cases); dielectric constant κ 4% high and 24% (8 cases, and 2 with no value); Tauc gap 22% low and 29% (27 cases). Over amorphous materials of all sorts, they were 1% high and 2% for 50 bond lengths, and 1% high and 13% for 53 coordination numbers. Between like materials the Tauc gap did no better than predicting no change. There were too few cases to judge dielectric constant κ. No formation energy or thermal conductivity was compared.", "properties": {"density": {"bar": "met", "least_change_taken_as_resolved": "10%"}, "Young's modulus": {"bar": "missed, with an error in a change of 20%, against a bar of 13% and 44% for predicting no change", "least_change_taken_as_resolved": "22%"}, "refractive index": {"bar": "missed, with an error in a change of 11%, against a bar of 3.5% and 22% for predicting no change", "least_change_taken_as_resolved": "13%"}, "mean bond length": {"bar": "missed, with an error in a change of 2.7% among films, against a bar of 2% and 22% for predicting no change", "least_change_taken_as_resolved": "4%"}, "mean coordination number": {"bar": "missed, with an error in a change of 13% (15% among films), against a bar of 10% and 69% for predicting no change", "least_change_taken_as_resolved": "17%"}}, "failed": {"Tauc gap, between like materials": "an error in a change of 29%, against a bar of 9% and 24% for predicting no change"}}, "atoms_in_the_cell": {"Ge": 29, "Se": 65, "Te": 6}, "density_g_per_cm3": 4.255, "youngs_modulus_gpa": 14.732, "mean_coordination": 2.58, "mean_bond_length_angstrom": 2.401, "formation_energy_ev_per_atom": -0.164, "static_dielectric_constant": 8.433, "refractive_index": 2.553, "tauc_gap_ev": 1.418, "bulk_modulus_gpa": 12.238, "shear_modulus_gpa": 5.669, "electronic_dielectric_constant": 6.317, "hse06_gap_between_levels_at_gamma_ev": 1.41, "failures": [], "structure_from_the_learned_potential": {"cubic_cell_side_angstrom": 14.577, "positions_angstrom": {"Ge": [[11.559, 11.819, 1.911], [1.561, 7.255, 12.256], [6.4, 3.629, 3.861], [8.772, 2.701, 12.883], [8.729, 13.453, 8.738], [3.374, 4.915, 0.464], [2.929, 14.52, 9.441], [8.613, 2.688, 9.328], [11.717, 0.76, 8.725], [14.453, 13.346, 7.395], [10.27, 9.396, 0.706], [2.601, 13.645, 13.322], [8.894, 5.474, 5.391], [5.837, 1.802, 8.213], [4.448, 11.126, 3.06], [7.564, 11.647, 6.655], [0.042, 5.788, 9.198], [4.322, 11.841, 11.772], [13.574, 3.282, 1.776], [9.546, 9.058, 11.814], [12.194, 5.727, 3.884], [14.103, 14.206, 11.008], [3.189, 1.444, 1.452], [1.458, 10.862, 4.969], [12.675, 0.122, 0.143], [4.487, 9.899, 6.444], [8.191, 11.079, 3.244], [6.804, 3.748, 0.261], [12.938, 8.201, 10.924]], "Se": [[13.975, 11.824, 5.626], [8.113, 9.311, 1.677], [9.579, 3.929, 11.037], [8.34, 9.902, 5.31], [13.253, 5.64, 1.73], [10.333, 0.335, 0.527], [10.753, 11.492, 14.283], [5.535, 0.947, 6.033], [0.723, 4.667, 7.216], [8.384, 7.602, 10.296], [4.717, 9.075, 4.233], [2.934, 2.896, 13.993], [10.743, 13.53, 9.907], [14.321, 12.326, 9.539], [14.185, 8.1, 8.914], [9.142, 4.117, 0.156], [2.886, 8.707, 10.869], [1.426, 5.206, 11.064], [9.909, 12.725, 3.32], [12.086, 6.055, 11.556], [1.719, 0.592, 11.516], [3.878, 10.277, 0.926], [2.778, 12.562, 3.98], [1.811, 0.149, 7.348], [7.886, 11.275, 8.998], [4.95, 13.69, 13.146], [8.695, 13.742, 6.418], [3.934, 2.1, 9.54], [6.185, 5.958, 3.427], [8.522, 3.196, 4.806], [6.867, 3.913, 8.335], [11.77, 2.367, 3.027], [5.611, 8.7, 8.197], [7.321, 0.593, 9.854], [2.076, 6.837, 14.53], [2.748, 4.852, 2.826], [9.997, 6.569, 3.564], [12.666, 0.153, 6.673], [13.161, 13.158, 12.899], [0.935, 9.145, 3.384], [6.406, 2.53, 12.86], [5.287, 12.131, 6.336], [10.162, 5.585, 7.405], [6.302, 2.211, 1.974], [5.599, 5.776, 0.32], [13.34, 13.388, 2.054], [6.362, 12.524, 2.79], [10.178, 2.191, 7.649], [13.156, 7.248, 5.429], [9.832, 0.577, 12.83], [13.254, 1.714, 10.25], [10.173, 7.662, 13.674], [12.483, 4.857, 9.571], [13.59, 2.268, 14.195], [1.618, 14.225, 0.713], [2.044, 11.526, 12.464], [2.211, 10.024, 7.035], [11.456, 10.05, 10.813], [4.307, 12.601, 9.486], [14.315, 8.704, 12.778], [0.756, 6.448, 5.68], [4.556, 2.947, 5.285], [6.77, 6.476, 5.67], [12.39, 3.591, 4.93], [12.016, 9.509, 2.339]], "Te": [[1.34, 10.347, 1.205], [3.909, 7.072, 9.129], [8.042, 11.075, 12.549], [9.724, 7.977, 8.144], [1.314, 2.784, 3.071], [5.677, 9.666, 12.005]]}}, "structure_relaxed_by_dft": {"cubic_cell_side_angstrom": 14.619, "positions_angstrom": {"Ge": [[11.523, 12.016, 1.833], [1.581, 7.297, 12.391], [6.414, 3.63, 3.827], [8.649, 2.708, 12.919], [8.778, 13.409, 8.736], [3.328, 4.963, 0.616], [2.679, 14.176, 9.351], [8.649, 2.452, 9.363], [11.797, 0.689, 8.707], [0.007, 13.363, 7.301], [10.203, 9.636, 0.508], [2.59, 13.912, 13.361], [8.868, 5.421, 5.457], [5.678, 1.778, 8.342], [4.433, 11.06, 2.994], [7.585, 11.638, 6.586], [0.189, 5.882, 9.226], [4.418, 12.087, 11.672], [13.644, 3.19, 1.933], [9.669, 9.214, 11.555], [12.113, 5.67, 3.972], [14.262, 14.368, 11.103], [3.243, 1.492, 1.677], [1.413, 10.794, 4.984], [12.695, 0.186, 0.027], [4.512, 9.918, 6.437], [8.207, 11.01, 3.23], [6.725, 3.921, 0.18], [13.085, 8.296, 10.926]], "Se": [[13.966, 11.669, 5.728], [8.209, 9.186, 1.706], [9.934, 3.402, 11.07], [8.261, 9.812, 5.29], [13.064, 5.49, 1.792], [10.421, 0.639, 0.692], [10.199, 11.918, 14.452], [5.686, 0.94, 6.099], [0.908, 4.774, 7.246], [8.499, 7.682, 10.134], [4.704, 9.036, 4.223], [2.972, 2.914, 14.216], [10.689, 13.689, 10.062], [14.451, 12.513, 9.572], [14.477, 8.212, 8.998], [9.081, 4.238, 0.063], [3.064, 8.768, 11.185], [1.472, 5.265, 11.157], [9.998, 12.556, 3.561], [12.138, 6.158, 11.462], [1.475, 0.959, 12.003], [3.799, 10.193, 0.88], [2.771, 12.468, 3.971], [2.07, 14.353, 6.905], [8.02, 11.189, 8.893], [4.945, 13.981, 13.056], [8.756, 13.734, 6.412], [3.732, 1.893, 9.511], [6.184, 5.984, 3.472], [8.565, 3.174, 4.716], [6.913, 3.815, 8.551], [12.208, 1.998, 3.416], [5.626, 8.673, 8.195], [7.276, 0.46, 9.855], [1.844, 6.734, 0.07], [2.755, 4.936, 2.97], [9.979, 6.677, 3.736], [12.704, 0.016, 6.659], [12.922, 13.318, 12.788], [0.871, 9.1, 3.354], [6.29, 2.908, 12.702], [5.315, 12.166, 6.27], [10.173, 5.495, 7.45], [6.282, 2.298, 1.848], [5.506, 5.938, 0.381], [13.341, 13.552, 1.989], [6.384, 12.44, 2.693], [10.213, 2.097, 7.635], [13.141, 7.181, 5.51], [9.057, 0.408, 13.45], [13.341, 1.726, 10.164], [10.154, 7.911, 13.498], [12.624, 5.013, 9.485], [13.906, 2.228, 14.387], [1.935, 14.114, 0.95], [2.121, 11.79, 12.405], [2.246, 9.98, 7.049], [11.636, 10.169, 10.624], [4.667, 12.571, 9.392], [14.358, 8.748, 12.87], [0.751, 6.523, 5.678], [4.617, 2.843, 5.247], [6.734, 6.391, 5.746], [12.372, 3.604, 5.127], [12.155, 9.689, 1.885]], "Te": [[1.283, 10.39, 1.232], [3.936, 7.167, 9.286], [8.194, 11.277, 12.205], [9.862, 7.959, 7.992], [1.285, 2.88, 3.284], [5.761, 9.868, 12.174]]}}, "run_times": ["melt and quench on a learned NEP in LAMMPS, and an anneal on PET-MAD-S 1.6, 6 runs (100 atoms): 1,108 to 1,521 s each on 4 vCPUs (AMD EPYC).", "r²SCAN+rVV10 relaxation in VASP, 6 runs (100 atoms): 344 to 3,184 s each on 16 vCPUs (AMD EPYC, Intel Xeon).", "r²SCAN response to a field in VASP, 4 runs (100 atoms): 2,121 to 2,799 s each on 16 vCPUs (AMD EPYC, Intel Xeon).", "r²SCAN+rVV10 force constants in VASP, 4 runs (100 atoms): 357 to 1,130 s each on 16 vCPUs (AMD EPYC, Intel Xeon).", "r²SCAN+rVV10 elastic constants in VASP, 6 runs (100 atoms): 970 to 1,859 s each on 16 vCPUs (AMD EPYC).", "HSE06 levels in VASP, 4 runs (100 atoms): 129 to 296 s each on 16 vCPUs (AMD EPYC, Intel Xeon).", "r²SCAN optical spectrum in VASP, 4 runs (100 atoms): 439 to 660 s each on 16 vCPUs (AMD EPYC)."]}